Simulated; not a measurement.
{"subject": "Diffusion of one Mo adatom on Si(100)-(2×1), with one Cl on each dimer atom", "series": ["Adatoms on Si(100)-(2×1), with one Cl on each dimer atom, in which the adatom changes"], "substrate": "The cell has Cl₈H₁₆Si₅₆ and one adatom, in 10.87 × 10.87 Å at 90°, and is 26.4 Å high. The slab was cut from the bulk crystal, with 7 atomic layers and an H-capped back. The lowest 2 layers and their H are held. Its lattice constants are r²SCAN+rVV10's. The clean slab was relaxed in each semilocal method, also from one random shake, which found nothing lower by over 0.02 eV.", "method": {"r²SCAN+rVV10": "Plane-wave PAW in the DFT code, with a cutoff of 510 eV (the middle of a smooth one), 2 × 2 k-points shifted off Γ, Gaussian smearing of 0.01 eV extrapolated to zero, and a dipole correction. Spin is collinear, with a free moment. Each site and saddle is converged to 0.03 eV/Å on DFT's own forces, and each saddle's DFT curvature along its path is negative or nearly zero, unless a doubt says otherwise. Forces had an SCF tolerance of 1e-6 eV an atom, which is looser than the default. Each energy had the default, and the program's search for lower electronic states.", "rev-vdW-DF2": "Converged in the same way in the same cell, with a cutoff of 510 eV. r²SCAN+rVV10's points didn't give its barriers, so it had a search of its own, from those paths.", "PBEsol": "Converged in the same way in the same cell, with a cutoff of 510 eV. Its points began at r²SCAN+rVV10's, and it had no search of its own for other sites or paths.", "HSE06+D3(BJ)": "Single points on r²SCAN+rVV10's structures, at 510 eV, with the search for lower electronic states. D3 has its published weights, under which its coefficients can jump along a path, so the barriers are HSE06's without it. Only each route's highest saddle was repeated.", "search": "The learned potential PET-MAD-S v1.6.0 and then PET-OMat-S v1.0.0, corrected to this case's 355 r²SCAN+rVV10 points, proposed the structures. From 14 unlike places it found 11 sites and traced 16 paths between sites. Exchange with the surface's atoms isn't covered. Every energy here is DFT's, but which sites a saddle joins, and the stability of each point in other directions, rest on that corrected potential. Two uncorrected potentials also relaxed starts on and between the surface's caps. DFT tried 4 proposals of theirs, which gave no site under the lowest until then. One more round let routes stop at minima beneath the surface that lie above the lowest site, and gave no clearly lower route on the corrected potential.", "left_out": "The energies have no zero-point or thermal part, and no spin–orbit coupling. The cell is neutral, and the surface has no defects but those named."}, "known_errors": ["Against 87 measured barriers on flat faces, mostly of metals, r²SCAN+rVV10's median error is 26% (0.08 eV), more often too high than too low, which misses our mark of 20%. Between cases that share an adatom or a substrate and differ by over 0.1 eV, it has the right order in 169 of 186 pairs, with a mean error of 47% of the mean difference. The measurements have errors too, and those of different laboratories sometimes differ severalfold. Only 9 of them aren't on metals (Ge(001), Si(001), TiO2(110), graphene), and there the median error is 31% (0.09 eV), or 26% in PBEsol.", "Against 26 measured adsorption energies of metal atoms, nearly all on metals, r²SCAN+rVV10's median error is 26% (0.53 eV; always guessing the measured median gives 15%), and it binds too strongly in 21. That misses our mark of 10%.", "A harder search from other starts, begun on another potential, was made for 19 random cases of this sort (4 slower ones, on the less symmetric faces above all, had not ended, and may do worse). It changed 1 of 18 barriers by over 0.03 eV (+0.12 eV), and 3 more had a value in only one of the searches. Rearranged structures are only met by chance, and it met one over 0.1 eV below the usual search's lowest in 4 of those cases. In one its lowest site was 0.1 eV (3%) lower.", "Thicker or wider slabs of this sort weren't tried with an adatom."], "meanings": "An adsorption energy is from the clean slab and the free atom, and is negative where the atom binds. A barrier for hopping is the highest saddle on the lowest route that was found from the adatom's lowest site to a copy of it, less that site's energy. A structure counts as rearranged, and not as a site, if an atom of the slab has left its place, or if the adatom lies over 2 Å below where it would touch the slab from above (by covalent radii). The capping Cl isn't counted in that height, so a site may lie between the caps or under them. At a site no such Cl has come off the slab.", "doubts": ["Some of these results are doubtful; see the notes after them."], "energies_eV": {"barrier for hopping, in the easiest direction": {"r²SCAN+rVV10": 0.942, "rev-vdW-DF2": 1.212, "PBEsol": 1.682, "HSE06": 0.777}, "barrier for hopping, in any other direction": {"rev-vdW-DF2": 1.212}, "adsorption energy": {"r²SCAN+rVV10": -3.021, "rev-vdW-DF2": -3.75, "PBEsol": -4.551, "HSE06+D3(BJ)": -3.041}}, "not_found": ["r²SCAN+rVV10 has no barrier for hopping in any other direction, as its search found no stable site or no path for that."], "agreement_between_methods": ["The barrier for hopping spans 0.905 eV among these 4 methods, or 78% of their mean size.", "The adsorption energy spans 1.530 eV among these 4 methods, or 43% of their mean size.", "They agree on the sign of each energy that more than one of them gives."], "routes_in_r²SCAN+rVV10": {"barrier for hopping, in the easiest direction": "The route runs along the dimer rows. On the corrected potential the route has 3 moves, of 1.4, 1.8 and 1.4 Å, and advances by (2.7, 2.7) Å. At its highest saddle it is mostly the surface's atoms that move."}, "sites_and_saddles_in_r²SCAN+rVV10": {"lowest site": {"nearest_neighbours_A": "2 Si at 2.45, 1 Si at 2.60, 1 Cl at 2.77, 2 Si at 2.78, 1 Si at 2.79, 1 Si at 2.80, 2 Si at 2.83", "height_over_the_clean_slab's_outermost_atom_A": -3.05, "most_displaced_atom_of_the_slab": "Cl, by 0.94 Å, with its neighbours 1 Si at 2.12, 1 Mo at 2.77 Å", "adatom's_Bader_charge_e": 0.37, "adatom's_Hirshfeld_moment_muB": 0.0, "highest_filled_and_lowest_empty_level_at_the_sampled_k_points_from_the_vacuum_eV": {"r²SCAN+rVV10": [-5.39, -4.68], "HSE06+D3(BJ)": [-5.62, -4.47]}, "atoms_around_the_adatom_A": "Mo 0.00 0.00 0.00; Si 1.47 1.33 -1.45; Si -1.33 -1.47 -1.45; Si -1.72 1.72 0.93; Cl -0.76 0.76 2.55; Si -2.77 -0.07 -0.18; Si 0.07 2.77 -0.18; Si 0.06 -0.06 -2.79; Si 1.81 -1.81 1.14; Si 0.04 -2.83 -0.06; Si 2.83 -0.04 -0.06; Cl 1.57 -1.56 3.18"}, "saddle of the hop in the easiest direction": {"energy_over_the_lowest_site_eV": 0.942, "nearest_neighbours_A": "1 Si at 2.45, 1 Si at 2.50, 1 Si at 2.52, 1 Cl at 2.78", "height_over_the_clean_slab's_outermost_atom_A": -1.92, "most_displaced_atom_of_the_slab": "Cl, by 0.40 Å", "adatom's_Hirshfeld_moment_muB": 2.98, "cell's_moment_muB": 4.0, "highest_filled_and_lowest_empty_level_at_the_sampled_k_points_from_the_vacuum_eV": {"r²SCAN+rVV10": [-5.07, -4.51], "HSE06+D3(BJ)": [-5.24, -4.4]}, "adatom's_rough_share_of_the_motion_along_the_path": 0.18, "atoms_around_the_adatom_A": "Mo 0.00 0.00 0.00; Si -1.73 1.37 -1.06; Si 1.30 -1.64 -1.36; Si -0.18 -0.11 -2.51; Cl 2.19 -0.04 1.72; Cl -0.28 -2.53 1.74; Si 3.04 -0.65 -0.13; Cl -0.30 2.62 1.98; Si -0.80 3.22 0.04; Si 0.32 -3.36 -0.10; Si -3.57 0.46 0.07; Cl -3.04 -0.03 2.01"}, "other site 1": {"energy_over_the_lowest_site_eV": 0.788, "nearest_neighbours_A": "1 Si at 2.51, 2 Si at 2.53, 2 Cl at 2.61, 2 Si at 2.78", "height_over_the_clean_slab's_outermost_atom_A": -2.04, "most_displaced_atom_of_the_slab": "Cl, by 0.40 Å", "adatom's_Bader_charge_e": 0.56, "adatom's_Hirshfeld_moment_muB": 1.68, "cell's_moment_muB": 2.0, "highest_filled_and_lowest_empty_level_at_the_sampled_k_points_from_the_vacuum_eV": {"r²SCAN+rVV10": [-5.06, -4.48]}, "atoms_around_the_adatom_A": "Mo 0.00 0.00 0.00; Si 0.59 0.58 -2.37; Si -0.62 2.23 -1.02; Si 2.23 -0.62 -1.02; Cl -1.70 0.67 1.86; Cl 0.67 -1.70 1.86; Si 1.19 -2.51 -0.06; Si -2.51 1.20 -0.06; Si -3.44 -0.63 -1.17; Si -0.64 -3.44 -1.17; Si -2.04 -2.04 -2.44; Si -0.71 -0.71 -3.85; Si 0.18 4.06 0.19; Si 4.06 0.18 0.19; Cl 3.53 0.66 2.12; Cl 0.66 3.53 2.12"}}, "in_the_other_searches": {"rev-vdW-DF2": {"lowest site": {"nearest_neighbours_A": "2 Si at 2.47, 1 Si at 2.62, 1 Cl at 2.72, 1 Si at 2.77, 2 Si at 2.78, 3 Si at 2.82", "size_of_the_adatom's_moment_muB": 0.0}, "saddle of the easiest hop": {"nearest_neighbours_A": "1 Cl at 2.40, 1 Si at 2.40, 1 Si at 2.45, 1 Cl at 2.47", "size_of_the_adatom's_moment_muB": 2.87}}}, "clean_surface": {"band_edges_on_a_Γ_centred_2x2_mesh_from_the_vacuum_eV": {"r²SCAN+rVV10": [-6.15, -4.9], "HSE06+D3(BJ)": [-6.49, -4.8]}, "the_same_at_the_k_points_of_the_adatom's_runs,_which_can_miss_the_edges": {"r²SCAN+rVV10": [-6.22, -4.71], "HSE06+D3(BJ)": [-6.55, -4.6]}}, "free_atom": {"moment_muB": {"r²SCAN+rVV10": 6.0, "rev-vdW-DF2": 6.0, "PBEsol": 6.0, "HSE06+D3(BJ)": 6.0}}, "notes_on_the_results": {"doubts": ["The search in r²SCAN+rVV10 and rev-vdW-DF2 ended with a site or path that DFT hadn't converged and that might change a barrier.", "In rev-vdW-DF2 the routes are those of an earlier round of the search. The last round's corrected potential lost one of them, or put its site or top at a point that DFT hadn't converged, within 0.1 eV.", "rev-vdW-DF2 converged on a lower saddle than the one given, which the search's last paths don't include, so it may have missed a lower route.", "The search met a structure in which the atom has gone beneath the surface, or displaced or reacted with its atoms, and which is 0.16 eV lower in rev-vdW-DF2. So any barriers are those of a metastable adatom, and the barrier to that structure, which wasn't calculated, may be lower.", "In rev-vdW-DF2 a path between sites that is lower than the hop leads down into a rearranged structure, on the corrected potential. It wasn't counted as a hop, so the atom may well sink or react before it hops, and no rates are given.", "At the lowest site the atom lies within the top layers, with six or more of their atoms around it, so it is no ordinary adatom.", "In r²SCAN+rVV10, rev-vdW-DF2, PBEsol and HSE06+D3(BJ) the spin differs between a site and its saddle. The barrier assumes that it changes freely, and a crossing of the two states elsewhere on the path could lie higher.", "In rev-vdW-DF2 the spin differs between a site and its saddle. The barrier assumes that it changes freely, and a crossing of the two states elsewhere on the path could lie higher."]}, "run_times": ["r²SCAN+rVV10 relaxation of a clean slab (80 atoms): 61 s on 16 vCPUs (AMD EPYC).", "search for sites and paths on the learned potential PET-MAD-S v1.6.0 (81 atoms): 1,365 s on 8 vCPUs (AMD EPYC).", "r²SCAN+rVV10 single points that steer the search in the DFT code, 49 runs (81 atoms): 63 to 877 s each on 16 vCPUs (AMD EPYC, AMD EPYC 9755, Intel Xeon, Intel Xeon 6975P-C, Intel Xeon Platinum 8259CL).", "search for sites and paths on the learned potential PET-OMat-S v1.0.0, corrected to the DFT points so far, 47 runs (81 atoms): 327 to 3,155 s each on 16 vCPUs (AMD EPYC, Intel Xeon).", "r²SCAN+rVV10 points that settle a minimum, and its search for lower states, in the DFT code, 4 runs (81 atoms): 286 to 625 s each on 16 vCPUs (AMD EPYC, Intel Xeon).", "r²SCAN+rVV10 points that settle a saddle, and its search for lower states, in the DFT code, 25 runs (81 atoms): 241 to 4,489 s each on 16 vCPUs (AMD EPYC, AMD EPYC 9755, Intel Xeon, Intel Xeon 6975P-C, Intel Xeon Platinum 8488C).", "search for sites between the caps, on the learned potential PET-MAD-S v1.6.0 (81 atoms): 121 s on 16 vCPUs (AMD EPYC).", "search for sites between the caps, on the learned potential PET-OMat-S v1.0.0 (81 atoms): 49 s on 16 vCPUs (Intel Xeon).", "r²SCAN+rVV10 single point of a clean slab, with the search for lower states, in the DFT code (80 atoms): 48 s on 16 vCPUs (AMD EPYC).", "r²SCAN+rVV10 states of a free atom in the DFT code (1 atoms): 32 s on 8 vCPUs (AMD EPYC).", "r²SCAN+rVV10 single point of a clean slab, for its band edges, in the DFT code (80 atoms): 9 s on one H200.", "r²SCAN+rVV10 single points for the adatom's vibrations in the DFT code, 2 runs (81 atoms): 113 to 195 s each on 16 vCPUs (Intel Xeon, Intel Xeon 6975P-C).", "rev-vdW-DF2 relaxation of a clean slab, 2 runs (80 atoms): 29 to 65 s each on 16 vCPUs (AMD EPYC).", "rev-vdW-DF2 single point of a clean slab, with the search for lower states, in the DFT code (80 atoms): 61 s on 16 vCPUs (AMD EPYC).", "rev-vdW-DF2 states of a free atom in the DFT code (1 atoms): 24 s on 8 vCPUs (AMD EPYC).", "rev-vdW-DF2 points that settle a saddle, and its search for lower states, in the DFT code, 25 runs (81 atoms): 125 to 2,053 s each on 16 vCPUs (AMD EPYC, AMD EPYC 9755, Intel Xeon, Intel Xeon 6975P-C, Intel Xeon Platinum 8488C).", "rev-vdW-DF2 points that settle a minimum, and its search for lower states, in the DFT code, 4 runs (81 atoms): 246 to 818 s each on 16 vCPUs (Intel Xeon).", "rev-vdW-DF2 single points that steer the search in the DFT code, 37 runs (81 atoms): 70 to 413 s each on 16 vCPUs (AMD EPYC, AMD EPYC 9755, Intel Xeon, Intel Xeon 6975P-C).", "rev-vdW-DF2 single points that steer the search in the DFT code, 49 runs (81 atoms): 10 to 32 s each on one H100.", "rev-vdW-DF2 points that settle a saddle, and its search for lower states, in the DFT code, 29 runs (81 atoms): 28 to 262 s each on one H100.", "PBEsol relaxation of a clean slab, 2 runs (80 atoms): 17 to 48 s each on 16 vCPUs (AMD EPYC).", "PBEsol single point of a clean slab, with the search for lower states, in the DFT code (80 atoms): 51 s on 16 vCPUs (AMD EPYC).", "PBEsol states of a free atom in the DFT code (1 atoms): 13 s on 8 vCPUs (AMD EPYC).", "PBEsol points that settle a saddle, and its search for lower states, in the DFT code, 2 runs (81 atoms): 350 to 539 s each on 16 vCPUs (AMD EPYC 9755, Intel Xeon).", "PBEsol points that settle a minimum, and its search for lower states, in the DFT code (81 atoms): 260 s on 16 vCPUs (AMD EPYC 9755).", "HSE06+D3(BJ) single point of a clean slab, with the search for lower states, in the DFT code (80 atoms): 27 s on one H200.", "HSE06+D3(BJ) states of a free atom in the DFT code (1 atoms): 25 s on 8 vCPUs (AMD EPYC).", "HSE06+D3(BJ) single point of a clean slab, for its band edges, in the DFT code (80 atoms): 8 s on one H200.", "HSE06+D3(BJ) single points, with the search for lower states, in the DFT code (81 atoms): 2,507 s on 32 vCPUs (AMD EPYC 9755).", "r²SCAN+rVV10 single points that steer the search in the DFT code, 3 runs (81 atoms): 12 to 16 s each on one H100.", "r²SCAN+rVV10 points that settle a saddle, and its search for lower states, in the DFT code, 4 runs (81 atoms): 41 to 184 s each on one H100.", "r²SCAN+rVV10 points that settle a minimum, and its search for lower states, in the DFT code, 2 runs (81 atoms): 40 to 42 s each on one H100.", "search for sites and paths on the learned potential PET-OMat-S v1.0.0, corrected to the DFT points so far (81 atoms): 2,666 s on 8 vCPUs (Intel Xeon).", "rev-vdW-DF2 points that settle a minimum, and its search for lower states, in the DFT code, 2 runs (81 atoms): 30 to 33 s each on one H100.", "HSE06+D3(BJ) single points, with the search for lower states, in the DFT code (81 atoms): 62 s on one H100."]}